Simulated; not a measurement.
{"formula": "Ba2ZrO4", "space_group": "I4/mmm", "property": "core-level shift in X-ray photoemission", "of": {"line": "Ba 3d", "reference": "barium, in space group 229"}, "method": {"name": "r²SCAN without spin–orbit coupling, with a core electron taken out of one atom in a supercell of 56 atoms, and the valence electrons relaxed (ΔSCF). Our own script subtracts the reference crystal's result", "program": "VASP 6.6.1, with our DFT code and pydefect 0.10.1 for a charged supercell's images", "known_error": "In our tests on 16 lines of oxides with a gap, 11 shifts were 0.4 to 1.5 eV above the measured ones, by 1.1 on average, and the others, which were Ti's and those of the narrow-gap Bi₂O₂Se, were up to 0.8 below them."}, "notes": ["The hole leaves the supercell charged. The screening part includes a correction of +0.46 eV for its periodic images, with the electrons' permittivity of 4.1 to 4.2 that our DFT code gives in r²SCAN.", "Counted from the valence band's top, as the known error's measurements of such crystals are too, a shift tells as much of that top as of the atom's charge. Counted from the Fermi level, as most spectra are, the line would lie higher by up to that top's real distance from the conduction band. The top is r²SCAN's, whose error differs between kinds of state, so a small shift between two crystals with unlike tops may be the functional's.", "A positive shift is a higher binding energy than the reference's. The initial-state part is from the level's depth in the ground state, and the screening part is positive where the hole is screened less well than in the reference. Satellites, vibrations and surfaces are left out.", "The level's depth is from the crystal's own cell, and the screening part from two runs of the supercell with the same settings, with the hole and without. There the hole's atom is a species of its own, and the others may have softer PAW files.", "The reference was calculated at its measured structure.", "The remaining notes are on the crystal's structure and ground state.", "The gap in r²SCAN is typically 20 to 30% too narrow, by our tests."], "structure": {"cell": {"a": 4.196, "c": 13.474}, "sites": [["Ba", "4e", 0, 0, 0.3527], ["Zr", "2a", 0, 0, 0], ["O", "4c", 0, 0.5, 0], ["O", "4e", 0, 0, 0.1572]], "relaxed_in": "r²SCAN", "starting_structure": "a calculated one from the Materials Project"}, "values": {"binding_energy_from_the_valence_band_top_eV": 778.15, "binding_energy_shift_eV": -2.35, "initial_state_part_eV": -4.14, "screening_part_eV": 1.78, "counted_from": "the valence band's top", "reference_counted_from": "the Fermi level"}, "ground_state": {"method": "r²SCAN", "program": "our DFT code", "energy_above_hull_meV_per_atom": 0, "magnetic_order": "none"}, "run_times": {"this_property": ["Our DFT code, r²SCAN DFPT permittivity and Born charges with their ground state (7 atoms, 72 k-points, 72-point k-mesh for the density and further k-points of its own for the field's response): 15 s on 4 vCPUs (AMD EPYC).", "pydefect, image-charge correction: 2 s on 4 vCPUs (AMD EPYC).", "Its runs, timed or not, include those on its reference."]}}